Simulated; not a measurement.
{"formula": "PtAgAu4", "space_group": "Cmmm", "property": "electric field gradients and quadrupole couplings", "method": {"name": "r²SCAN", "program": "dft", "known_error": "These runs use's own PAW data, which differ from the ground state's."}, "notes": ["The gradients are for atoms at rest. Vzz is the tensor's principal value of largest size. A coupling is the size of eQVzz/h, for the isotope's tabulated quadrupole moment Q (Stone, IAEA, INDC(NDS)-0833, 2021). A site's number counts its element's sites in the structure's order.", "Spin–orbit coupling is left out, which can move the gradients at and beside Pt and Au. In our tests it moved some heavy elements' by next to nothing, and Bi's in Bi₂Se₃ by over half.", "We haven't compared a gradient at Pt with measurement, so the known error doesn't cover it."], "caution": "Some of these results are doubtful; see the notes after them.", "structure": {"cell": {"a": 4.174, "b": 11.931, "c": 4.11}, "sites": [["Pt", "2a", 0, 0, 0], ["Ag", "2c", 0.5, 0, 0.5], ["Au", "4i", 0, 0.3346, 0], ["Au", "4j", 0, 0.1632, 0.5]], "relaxed_in": "r²SCAN", "starting_structure": "a calculated one from the Alexandria database"}, "values": {"sites": {"Pt": {"Vzz_1e21_V_per_m2": -4.05, "asymmetry": 0.17}, "Ag": {"Vzz_1e21_V_per_m2": 2.41, "asymmetry": 0.26}, "Au1": {"Vzz_1e21_V_per_m2": 5.84, "asymmetry": 0.55, "Vzz_axis": "along c", "isotope": "197Au", "quadrupole_coupling_size_MHz": 77.2, "highest_NQR_line_MHz": 40.5}, "Au2": {"Vzz_1e21_V_per_m2": 4.8, "asymmetry": 0.94, "Vzz_axis": "along a", "isotope": "197Au", "quadrupole_coupling_size_MHz": 63.4, "highest_NQR_line_MHz": 36.1}}}, "ground_state": {"method": "r²SCAN", "program": "dft", "energy_above_hull_meV_per_atom": 18, "magnetic_order": "none"}, "notes_on_the_results": {"notes": ["At Au2, a coarser mesh of k-points changes the gradient by 6%.", "By Löwdin's projections in the DFT code, Au1's d orbitals hold 9.76 electrons, and dxy + dx²−y² − (dxz + dyz)/2 − dz² is −0.01, with z along the axis of Vzz; Au2's d orbitals hold 9.77 electrons, and dxy + dx²−y² − (dxz + dyz)/2 − dz² is −0.01, with z along the axis of Vzz. These counts move charge from anions to cations, so they compare only between sites with like neighbours, and to about 0.03 electron. A positive imbalance makes Vzz more positive, but uneven p orbitals, which aren't counted, often outweigh it.", "The gradient at Pt is what is left of large parts that cancel.", "The gradient at Au1 and Au2 is less sure than the known error says. Those of linear gold(I) were 11 to 38% too small, and those of square-planar gold(III) up to 1.9 mm/s off, most of all where the measured one is near zero.", "At Pt and Ag, a coarser mesh of k-points may change the gradient by up to a quarter, or by 0.04 × 10²¹ V/m² where it is small.", "Where the asymmetry is near 1, Vzz's sign and axis say little."]}, "run_times": {"this_property": ["r²SCAN single point with electric field gradients (6 atoms, 3,900 k-points): 67 s on 4 vCPUs (Intel Xeon).", "r²SCAN single point with electric field gradients on a coarser k-mesh as a check (6 atoms, 1,920 k-points): 46 s on 4 vCPUs (Intel Xeon).", "r²SCAN single point (6 atoms, 864 k-points): 32 s on 4 vCPUs (AMD EPYC).", "Together these used 9.7 vCPU-minutes."]}}